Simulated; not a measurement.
{"material": "Ru(0001) on Al₂O₃(0001) (corundum structure)", "family": "metal films on oxides and halides", "design": {"metal": "Ru(0001)", "substrate": "Al2O3(0001)"}, "interface": "Ru(0001) on Al₂O₃(0001) (corundum structure)", "metal_structure": "hcp", "model": "A clean film on a clean face, at 0 K. It is strained to a common cell with at least six of its atoms to a layer, and never to a smaller one or a multiple of that, even where the two lattices match, so it usually meets the face at many different sites. The work of adhesion is the work to part them, or twice the metal's surface energy if that is less. The contact angle follows from it by the Young–Dupré equation.", "method": "r²SCAN+rVV10 with PAW at 450 eV, in the DFT code. The learned potential PET-MAD searched for the face's reconstruction and the film's placing, and DFT relaxed the lowest that it found, with the ceramic's lower half held and the film's outer layers rigid. There is no dipole correction. Each material's crystal and surface energy, and an insulator's band edges, were calculated once beforehand, and aren't among this design's timed runs.", "check_against_measurements": {"summary": "The work of adhesion was compared with published wetting, mostly read at second hand (Harding 1970, Ogino 1973, Li 1992, Gladkikh 2015, and others). Nearly all is of liquid drops, whose works were divided by 0.78, the median ratio of the liquids' measured tensions to the calculated surface energies. On 46 pairs, changes were 0.73 J/m² off, against 0.84 for predicting none, but changes of substrate alone were no better than predicting none, and Fe, Co and Ni on silica came out about 1 J/m² too low. So the least change is supported only for a change of metal. A single contact angle, fitted to all pairs, does better, at 0.60. Pairs that reacted in the laboratory were left out, though some are allowed here, such as Ti on MgO. The angle was not scored, and the height and the barrier are unchecked. Three pairs that were found later, on Y₂O₃ and BaTiO₃, were missed by 0.4 to 0.6 J/m², and leave those figures nearly as they are. Only 16 of the listed crystals were compared, so the rest are unchecked, as are films of Sb, Bi and compounds.", "properties": {"work of adhesion": {"bar": "missed, with an error in a change of 0.73 J/m² where at most 0.45 was allowed, and 73% of signs right where 80% were needed", "least_change_taken_as_resolved": "0.8 J/m²"}}, "failed": {"a work of adhesion's change between two substrates": "an error in a change of 0.68 J/m², against a bar of 0.45 and 0.60 for predicting no change"}}, "work_of_adhesion_J_per_m2": 1.29, "work_to_part_J_per_m2": 1.29, "work_to_part_before_sides_relax_J_per_m2": 1.64, "work_to_part_by_PET_MAD_J_per_m2": 0.68, "given_back_as_sides_relax_J_per_m2": {"film": 0.08, "ceramic": 0.27}, "contact_angle_degrees": 127, "metal_surface_energy_J_per_m2": 3.24, "ceramic_surface_energy_mean_of_both_faces_J_per_m2": 2.13, "first_layer_above_highest_ceramic_atom_angstrom": 2.27, "first_layer_to_nearest_ceramic_atom": {"Ru–Al": {"least_angstrom": 2.49, "mean_angstrom": 2.86, "film_atoms": 13, "film_atoms_near_the_least": 6, "near_means_within_angstrom": 0.35}, "Ru–O": {"least_angstrom": 2.53, "mean_angstrom": 2.89, "film_atoms": 13, "film_atoms_near_the_least": 4, "near_means_within_angstrom": 0.35}}, "in_the_top_angstrom_of_a_cell_of_the_bare_face": "1 Al and 3 O", "area_angstrom2": 78.2, "film_principal_strains": [-0.0221, -0.0221], "angle_as_laid_between_film_shortest_in_plane_bond_and_face_shortest_repeat_degrees": 13.9, "k_mesh": [3, 3, 1], "electron_barrier_with_HSE06_edges_eV": 5.38, "ceramic_HSE06_gap_on_its_mesh_eV": 8.16, "barrier_range_over_the_middle_atoms_eV": 0.2, "barrier_definition": "The bulk's HSE06 conduction edge, lined up on the electrostatic potential at the slab's middle atoms, less the slab's r²SCAN+rVV10 Fermi level. The range is the span of those atoms' line-ups. That span is between single sites of a thin, relaxed slab, and isn't the mean's error. In 173 test designs the innermost atoms alone moved the mean by at most about 0.25 eV.", "bulk_HSE06_and_r2SCAN_edges_seconds_on_16_CPUs": 27, "structure_relaxed_by_PET_MAD": {"cell_angstrom": [[9.504, 0.0, 0.0], [-4.752, 8.231, 0.0], [0.0, 0.0, 26.858]], "elements": ["Al", "Al", "Al", "Al", "O", "O", "O", "O", "O", "O", "O", "O", "O", "O", "O", "O", "Al", "Al", "Al", "Al", "Al", "Al", "Al", "Al", "O", "O", "O", "O", "O", "O", "O", "O", "O", "O", "O", "O", "Al", "Al", "Al", "Al", "Al", "Al", "Al", "Al", "O", "O", "O", "O", "O", "O", "O", "O", "O", "O", "O", "O", "Al", "Al", "Al", "Al", "Al", "Al", "Al", "Al", "O", "O", "O", "O", "O", "O", "O", "O", "O", "O", "O", "O", "Al", "Al", "Al", "Al", "Ru", "Ru", "Ru", "Ru", "Ru", "Ru", "Ru", "Ru", "Ru", "Ru", "Ru", "Ru", "Ru", "Ru", "Ru", "Ru", "Ru", "Ru", "Ru", "Ru", "Ru", "Ru", "Ru", "Ru", "Ru", "Ru", "Ru", "Ru", "Ru", "Ru", "Ru", "Ru", "Ru", "Ru", "Ru", "Ru", "Ru", "Ru", "Ru", "Ru", "Ru", "Ru", "Ru", "Ru", "Ru", "Ru", "Ru", "Ru", "Ru", "Ru", "Ru", "Ru"], "positions_angstrom": [[-0.002, 2.741, 5.5], [-2.378, 6.857, 5.5], [4.75, 2.741, 5.5], [2.374, 6.857, 5.5], [3.876, 1.307, 5.658], [1.5, 5.422, 5.658], [8.628, 1.307, 5.658], [6.252, 5.422, 5.658], [1.678, 2.702, 5.659], [-0.698, 6.817, 5.659], [6.43, 2.702, 5.659], [4.054, 6.817, 5.659], [1.569, 0.101, 5.658], [-0.807, 4.216, 5.658], [6.321, 0.101, 5.658], [3.945, 4.216, 5.658], [4.75, 8.229, 6.536], [7.127, 4.114, 6.536], [-0.002, 8.229, 6.536], [2.374, 4.114, 6.536], [2.375, 1.37, 6.803], [-0.002, 5.486, 6.803], [7.127, 1.37, 6.803], [4.751, 5.486, 6.803], [-1.479, 8.226, 7.804], [0.897, 4.111, 7.804], [3.273, 8.226, 7.804], [5.649, 4.111, 7.804], [-1.635, 2.836, 7.804], [-4.011, 6.952, 7.804], [3.118, 2.836, 7.804], [0.742, 6.952, 7.804], [0.735, 1.281, 7.804], [-1.641, 5.396, 7.804], [5.487, 1.281, 7.804], [3.111, 5.396, 7.804], [-0.0, 2.744, 8.661], [-2.376, 6.859, 8.661], [4.752, 2.744, 8.661], [2.376, 6.859, 8.661], [0.001, 0.001, 9.154], [-2.376, 4.116, 9.152], [4.75, 0.0, 9.153], [2.374, 4.112, 9.154], [1.488, 2.73, 10.018], [-0.914, 6.868, 9.994], [6.22, 2.734, 9.972], [3.848, 6.854, 9.973], [-0.722, 4.019, 9.973], [-3.114, 8.153, 10.017], [4.011, 4.005, 9.996], [1.646, 8.137, 9.97], [-0.723, 1.471, 10.0], [-3.122, 5.594, 9.973], [3.997, 1.459, 10.013], [1.634, 5.586, 9.971], [2.376, 1.369, 11.016], [0.002, 5.484, 10.964], [7.124, 1.374, 10.964], [4.752, 5.491, 10.964], [-0.001, 2.757, 11.261], [-2.389, 6.848, 11.255], [4.762, 2.738, 11.254], [2.374, 6.86, 11.234], [0.861, 1.47, 12.244], [-1.513, 5.523, 12.109], [5.612, 1.4, 12.111], [3.254, 5.539, 12.106], [3.044, 0.009, 12.224], [0.738, 4.161, 12.121], [7.828, 0.054, 12.112], [5.471, 4.159, 12.111], [3.215, 2.623, 12.228], [0.791, 6.758, 12.104], [7.917, 2.667, 12.115], [5.529, 6.785, 12.121], [4.727, 8.243, 12.61], [7.123, 4.117, 12.627], [-0.005, 8.208, 12.598], [2.404, 4.123, 12.606], [3.813, 11.85, 14.978], [5.615, 9.925, 14.831], [6.318, 12.485, 15.019], [6.709, 5.516, 14.989], [7.484, 8.042, 14.85], [8.181, 10.598, 14.842], [13.659, 4.879, 14.947], [9.292, 6.156, 14.944], [10.051, 8.694, 15.034], [10.75, 11.183, 14.979], [11.838, 6.769, 14.961], [3.074, 9.283, 14.937], [4.903, 7.36, 15.013], [4.183, 10.347, 17.017], [6.009, 8.47, 17.005], [6.726, 10.975, 17.012], [2.339, 12.259, 17.043], [7.825, 6.582, 17.024], [8.535, 9.106, 17.015], [9.27, 11.618, 17.019], [9.622, 4.669, 17.102], [10.381, 7.184, 17.05], [11.134, 9.746, 17.106], [12.214, 5.295, 17.043], [12.937, 7.83, 17.041], [5.268, 5.904, 17.111], [3.801, 11.838, 19.23], [5.628, 9.938, 19.23], [6.359, 12.471, 19.23], [6.725, 5.506, 19.23], [7.456, 8.039, 19.23], [8.187, 10.571, 19.23], [13.67, 4.873, 19.23], [9.284, 6.139, 19.23], [10.015, 8.672, 19.23], [10.746, 11.204, 19.23], [11.843, 6.772, 19.23], [3.07, 9.305, 19.23], [4.897, 7.406, 19.23], [4.166, 10.36, 21.358], [5.994, 8.461, 21.358], [6.725, 10.994, 21.358], [2.338, 12.26, 21.358], [7.822, 6.562, 21.358], [8.553, 9.094, 21.358], [9.284, 11.627, 21.358], [9.649, 4.662, 21.358], [10.38, 7.195, 21.358], [11.112, 9.727, 21.358], [12.208, 5.295, 21.358], [12.939, 7.828, 21.358], [5.263, 5.928, 21.358]]}, "structure_relaxed_by_DFT": {"cell_angstrom": [[9.504, 0.0, 0.0], [-4.752, 8.231, 0.0], [0.0, 0.0, 26.858]], "elements": ["Al", "Al", "Al", "Al", "O", "O", "O", "O", "O", "O", "O", "O", "O", "O", "O", "O", "Al", "Al", "Al", "Al", "Al", "Al", "Al", "Al", "O", "O", "O", "O", "O", "O", "O", "O", "O", "O", "O", "O", "Al", "Al", "Al", "Al", "Al", "Al", "Al", "Al", "O", "O", "O", "O", "O", "O", "O", "O", "O", "O", "O", "O", "Al", "Al", "Al", "Al", "Al", "Al", "Al", "Al", "O", "O", "O", "O", "O", "O", "O", "O", "O", "O", "O", "O", "Al", "Al", "Al", "Al", "Ru", "Ru", "Ru", "Ru", "Ru", "Ru", "Ru", "Ru", "Ru", "Ru", "Ru", "Ru", "Ru", "Ru", "Ru", "Ru", "Ru", "Ru", "Ru", "Ru", "Ru", "Ru", "Ru", "Ru", "Ru", "Ru", "Ru", "Ru", "Ru", "Ru", "Ru", "Ru", "Ru", "Ru", "Ru", "Ru", "Ru", "Ru", "Ru", "Ru", "Ru", "Ru", "Ru", "Ru", "Ru", "Ru", "Ru", "Ru", "Ru", "Ru", "Ru", "Ru"], "positions_angstrom": [[-0.002, 2.741, 5.5], [-2.378, 6.857, 5.5], [4.75, 2.741, 5.5], [2.374, 6.857, 5.5], [3.876, 1.307, 5.658], [1.5, 5.422, 5.658], [8.628, 1.307, 5.658], [6.252, 5.422, 5.658], [1.678, 2.702, 5.659], [-0.698, 6.817, 5.659], [6.43, 2.702, 5.659], [4.054, 6.817, 5.659], [1.569, 0.101, 5.658], [-0.807, 4.216, 5.658], [6.321, 0.101, 5.658], [3.945, 4.216, 5.658], [4.75, 8.229, 6.536], [7.127, 4.114, 6.536], [-0.002, 8.229, 6.536], [2.374, 4.114, 6.536], [2.375, 1.37, 6.803], [-0.002, 5.486, 6.803], [7.127, 1.37, 6.803], [4.751, 5.486, 6.803], [-1.479, 8.226, 7.804], [0.897, 4.111, 7.804], [3.273, 8.226, 7.804], [5.649, 4.111, 7.804], [-1.635, 2.836, 7.804], [-4.011, 6.952, 7.804], [3.118, 2.836, 7.804], [0.742, 6.952, 7.804], [0.735, 1.281, 7.804], [-1.641, 5.396, 7.804], [5.487, 1.281, 7.804], [3.111, 5.396, 7.804], [0.0, 2.744, 8.661], [-2.376, 6.859, 8.661], [4.752, 2.744, 8.661], [2.376, 6.859, 8.661], [0.0, 0.001, 9.131], [-2.375, 4.117, 9.128], [4.752, 0.0, 9.13], [2.375, 4.113, 9.13], [1.488, 2.732, 10.012], [-0.912, 6.87, 9.993], [6.224, 2.738, 9.973], [3.848, 6.858, 9.976], [-0.726, 4.022, 9.975], [-3.115, 8.151, 10.012], [4.007, 4.007, 9.997], [1.645, 8.136, 9.971], [-0.722, 1.47, 9.999], [-3.12, 5.59, 9.977], [4.0, 1.46, 10.006], [1.639, 5.586, 9.972], [2.377, 1.368, 10.995], [0.006, 5.488, 10.953], [7.125, 1.374, 10.952], [4.75, 5.491, 10.953], [0.005, 2.761, 11.245], [-2.389, 6.852, 11.243], [4.763, 2.734, 11.239], [2.375, 6.863, 11.227], [0.87, 1.475, 12.222], [-1.509, 5.538, 12.108], [5.618, 1.405, 12.095], [3.261, 5.548, 12.109], [3.038, 0.011, 12.213], [0.74, 4.163, 12.108], [7.82, 0.06, 12.113], [5.459, 4.153, 12.11], [3.218, 2.612, 12.214], [0.796, 6.752, 12.103], [7.933, 2.665, 12.116], [5.531, 6.782, 12.111], [4.731, 8.252, 12.563], [7.123, 4.12, 12.569], [-0.006, 8.21, 12.564], [2.413, 4.117, 12.56], [3.804, 11.824, 14.866], [5.624, 9.921, 14.745], [6.317, 12.474, 14.919], [6.719, 5.514, 14.878], [7.476, 8.048, 14.758], [8.175, 10.583, 14.749], [13.655, 4.878, 14.825], [9.291, 6.145, 14.826], [10.037, 8.685, 14.948], [10.738, 11.186, 14.864], [11.832, 6.764, 14.846], [3.063, 9.272, 14.818], [4.906, 7.36, 14.912], [4.174, 10.344, 16.904], [5.996, 8.458, 16.907], [6.72, 10.981, 16.914], [2.336, 12.256, 16.909], [7.819, 6.569, 16.906], [8.543, 9.097, 16.922], [9.271, 11.618, 16.897], [9.629, 4.654, 16.978], [10.373, 7.19, 16.927], [11.12, 9.735, 16.986], [12.205, 5.28, 16.914], [12.945, 7.824, 16.913], [5.266, 5.91, 16.989], [3.798, 11.832, 19.088], [5.626, 9.933, 19.088], [6.357, 12.465, 19.088], [6.722, 5.501, 19.088], [7.454, 8.033, 19.088], [8.185, 10.566, 19.088], [13.668, 4.868, 19.088], [9.281, 6.134, 19.088], [10.012, 8.666, 19.088], [10.744, 11.199, 19.088], [11.84, 6.767, 19.088], [3.067, 9.3, 19.088], [4.895, 7.4, 19.088], [4.164, 10.355, 21.216], [5.991, 8.455, 21.216], [6.722, 10.988, 21.216], [2.336, 12.254, 21.216], [7.819, 6.556, 21.216], [8.55, 9.089, 21.216], [9.281, 11.621, 21.216], [9.647, 4.657, 21.216], [10.378, 7.189, 21.216], [11.109, 9.722, 21.216], [12.206, 5.29, 21.216], [12.937, 7.822, 21.216], [5.26, 5.923, 21.216]]}, "notes_on_the_results": {"warnings": ["The ceramic's top, from which the height is taken, is at its highest Al, and 0.29 Å above the bare face's. Of the atoms in its outer 1 Å, 4 of 4 Al have risen by 0.28 to 0.29 Å. The rest have kept their heights within 0.1 Å."]}, "run_times": ["search of a film's placings with PET-MAD (132 atoms): 85 s on 16 vCPUs (AMD EPYC).", "r²SCAN+rVV10 relaxation of a slab, 5 runs (52 to 132 atoms): 47 to 229 s each on 16 vCPUs (AMD EPYC).", "r²SCAN+rVV10 levels of a slab (132 atoms): 92 s on 16 vCPUs (AMD EPYC)."]}